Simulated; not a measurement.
{"what": "The least recoil energy that knocks Si(OH) off a surface, as in sputtering and in the ion step of plasma atomic layer etching", "surface": "Si(111), with one OH on each top Si atom", "kick": "It's given to the group Si(OH), led by its Si, along the outward normal. All its atoms get the same velocity, whereas a real collision usually hits one. Of a recoil of the Si alone, only 62% would be the motion of the group as a whole, so its threshold could be quite different.", "series": "Other records change the material, its ending, the modifier, its coverage, the kicked atoms or the angle.", "method": "Born–Oppenheimer molecular dynamics in plane-wave PAW DFT, with r²SCAN in VASP, a cutoff of 400 eV and no dipole correction. It has a shifted 2×2 mesh, Gaussian smearing of 0.08 eV, whose free energy it follows, and the PAW files H, O and Si.", "search": "The kicked atoms are given one common velocity, and the rest start still, at 0 K. Velocity Verlet moves them on VASP's forces, with no thermostat and a time step that keeps each move under about 0.1 Å. As bonds stretch, the electrons are solved again from spin-polarised starts, and a lower state is taken. A trial near the threshold then goes back to about where that state became the lower. The energy that it still gains is added to the outward motion of the kicked atoms and their ligands. A trial ends once the leading atom has turned back, or has come clear, with whatever it carries, by 2.5 Å more than the covalent radii's sum and at least 4 Å, or by 0.8 Å less once it's over the whole slab and pulled by under 0.2 eV/Å. One that does neither in 1.6 ps or 700 steps, or that nears the slab's next image, counts as not leaving. One that is clear counts as leaving if it has energy to spare. That is its kinetic energy along the normal, less the binding that remains and the numerical drift of the total energy, of which a hot molecule, or one with atoms that weren't kicked, is charged only its rise's share. The binding comes from the slab and the fragment calculated apart, each neutral and as it stands. Kicks are tried until one that takes it off and one that doesn't lie within 6%. That assumes that a stronger kick never does less, which can fail where the atom runs into others or can take them with it. Where that seemed likely, a weaker kick was tried too.", "limits": "This is one site and one direction, and counts only the first flight. What leaves is taken to be neutral, and the electrons stay in their lowest state that was found. Their total spin is free to change, which a real flight may be too quick for, and would then cost more. There are no vibrations, which would spread the threshold, and no spin–orbit coupling, which would lower it for a heavy open-shell atom. It isn't the ion energy at which sputtering begins, since an ion passes on only part of its energy, and that has to be turned outwards.", "check_against_measurements": "Three thresholds in r²SCAN were checked against electron-beam damage. A threshold's largest part is the energy to free an atom, which was checked by 24 elements' cohesive energies, without zero-point or spin–orbit terms. In r²SCAN those are a mean of 0.36 eV (6%) off, and the differences between elements 0.51 eV (25%), of which 94% have the right sign. The three thresholds meet the marks that were set beforehand, but those differences miss theirs, of 20%, so a comparison between elemental solids is rough. Si's own cohesive energy is 4.67 eV, 0.2% over its sublimation enthalpy at 298 K (CODATA, 1989). Its bonds to other elements weren't checked.", "slab": "H₁₈O₉Si₅₄, over 115 Å². The slab was cut from the bulk crystal, with 3 bilayers and an H-capped back. The lowest bilayer and its H are held. The best arrangements from annealing with the learned potential PET-MAD-S were at most 0.01 eV lower in DFT. The full, ordered layer is an idealised ending. Its lattice is r²SCAN+rVV10's, from our DFT code. Its free atoms were relaxed in r²SCAN in VASP, to a largest force of 0.04 eV/Å.", "threshold_in_r²SCAN": {"eV": 7.53, "between_eV": [7.461, 7.871], "found": "where the spare energy vanishes, by interpolation", "the_Si_leaves_just_above_it_as": "Si(OH)", "ratio_to_the_frozen_removal_energy": 1.23}, "the_kicked_atoms": {"about": "In r²SCAN, before the kick. Bonds are judged by distance, up to 1.25 times the covalent radii's sum, but none is counted between a compound's cations, and only one for an H on a non-metal. Bader's charges scatter by about 0.1 e between like atoms, and divide a bond between the host's own atoms unreliably.", "kicked_mass_Da": 45.1, "depth_of_the_Si_under_the_highest_atom_Å": 2.15, "bonds_to_the_rest_Å": {"Si–Si": [2.34, 2.35, 2.35]}, "bonds_within_the_group_Å": {"Si–O": [1.67], "O–H": [0.97]}, "Bader_charges_e": {"the_kicked_Si": 0.83, "the_whole_group": 0.02, "mean_of_the_atoms_that_hold_it": {"Si": -0.01}}, "the_slab's_gap_on_these_k_points_eV": 1.33}, "frozen_removal_energy": {"about": "The energy to take the kicked atoms far away with every atom frozen, theirs and the slab's, as single points on the r²SCAN structure. The slab and the free atoms are each neutral, and each the lowest that a few starting spins led to. The other methods start from r²SCAN's electronic states, and only rVV10 has long-range dispersion. Nothing relaxes, so it's more than a desorption energy.", "eV": {"r²SCAN": 6.11, "r²SCAN+rVV10": 6.33, "PBEsol": 5.91, "RPBE": 5.17, "HSE06": 6.24}, "the_methods": "agree that it costs energy", "spread_eV": 1.16, "spread_%_of_r²SCAN's": 19.1, "moments_in_r²SCAN_μB": {"free Si(OH)": 1, "the slab that is left": 0.0}, "note": "A level of the slab's is partly filled, by the smearing or at only some k-points, so its moment isn't an isolated vacancy's."}, "trials_in_r²SCAN": [{"kick_eV": 7.461, "outcome": "Si(OH) comes clear, but would fall back", "after_fs": 150, "steps_calculated": 116, "highest_rise_of_the_group's_centre_Å": 3.65, "binding_that_remains_eV": 0.21, "spare_eV": -0.09, "gained_by_changes_of_spin_state_eV": 0.02, "drift_of_the_total_energy_%_of_the_kick": 3.0}, {"kick_eV": 7.871, "outcome": "Si(OH) leaves", "after_fs": 117, "steps_calculated": 92, "highest_rise_of_the_group's_centre_Å": 3.57, "kinetic_energy_along_the_normal_eV": 0.86, "binding_that_remains_eV": 0.24, "spare_eV": 0.41, "gained_by_changes_of_spin_state_eV": 0.01, "drift_of_the_total_energy_%_of_the_kick": 2.7}, {"kick_eV": 8.853, "outcome": "Si(OH) leaves", "after_fs": 93, "steps_calculated": 62, "highest_rise_of_the_group's_centre_Å": 3.58, "kinetic_energy_along_the_normal_eV": 1.95, "binding_that_remains_eV": 0.21, "spare_eV": 1.51, "gained_by_changes_of_spin_state_eV": 0.07, "drift_of_the_total_energy_%_of_the_kick": 2.5}], "the_slowest_flight_that_left": {"about": "In r²SCAN, after the kick of 7.871 eV. The rise, the kinetic energy and the pull are along the normal, for the centre of mass of the kicked atoms with any ligands that hung on them, less any that have broken away. Their moment is that within the PAW spheres, which hold only part of it.", "columns": ["fs", "rise_Å", "kinetic_energy_eV", "the_cell's_potential_energy_eV", "pull_back_eV_per_Å", "moment_μB"], "rows": [[8.8, 0.5, 6.99, 0.89, 3.36, 0.0], [19.3, 1.03, 4.76, 2.94, 4.67, 0.0], [31.3, 1.5, 2.76, 4.74, 2.98, 0.16], [47.8, 2.01, 1.89, 5.51, 0.92, 0.1], [67.3, 2.52, 1.4, 5.89, 0.92, 0.12], [88.3, 3.0, 1.05, 6.65, 0.49, 0.2], [113.8, 3.51, 0.87, 6.68, 0.22, 0.27]], "hardest_pull_eV_per_Å": 4.69, "at_a_rise_of_Å": 1.09, "as_Si(OH)_comes_clear": {"angle_from_the_normal_deg": 6, "kinetic_energy_of_its_sideways_motion_eV": 0.01, "kinetic_energy_of_its_rotation_and_vibration_eV": 0.11, "kinetic_energy_of_the_slab_eV": 0.51, "largest_move_of_an_atom_of_the_slab_Å": 1.02}}, "tests_of_the_method": {"The frozen removal energy in r²SCAN on a Γ-centred 3×3 mesh": {"eV": 6.11, "difference_eV": 0.0, "difference_%": 0.0}}, "structure": {"about": "In Å, with atoms counted from 0.", "cell": [[11.531, 0.0, 0.0], [-5.766, 9.986, 0.0], [0.0, 0.0, 24.7]], "symbols": ["Si", "Si", "Si", "Si", "Si", "Si", "Si", "Si", "Si", "Si", "Si", "Si", "Si", "Si", "Si", "Si", "Si", "Si", "Si", "Si", "Si", "Si", "Si", "Si", "Si", "Si", "Si", "Si", "Si", "Si", "Si", "Si", "Si", "Si", "Si", "Si", "Si", "Si", "Si", "Si", "Si", "Si", "Si", "Si", "Si", "Si", "Si", "Si", "Si", "Si", "Si", "Si", "Si", "Si", "H", "H", "H", "H", "H", "H", "H", "H", "H", "O", "H", "O", "H", "O", "H", "O", "H", "O", "H", "O", "H", "O", "H", "O", "H", "O", "H"], "positions": [[1.922, 7.767, 3.495], [5.766, 1.11, 3.495], [3.844, 4.438, 3.495], [5.766, 7.767, 3.495], [9.609, 1.11, 3.495], [7.687, 4.438, 3.495], [-1.922, 7.767, 3.495], [1.922, 1.11, 3.495], [0.0, 4.438, 3.495], [0.0, 6.658, 4.28], [3.844, 0.0, 4.28], [1.922, 3.329, 4.28], [3.844, 6.658, 4.28], [7.687, 0.0, 4.28], [5.766, 3.329, 4.28], [-3.844, 6.658, 4.28], [0.0, 0.0, 4.28], [-1.922, 3.329, 4.28], [3.844, 6.658, 6.628], [7.688, 0.0, 6.628], [5.766, 3.329, 6.629], [-3.843, 6.658, 6.628], [0.0, 0.001, 6.626], [-1.921, 3.329, 6.628], [0.0, 6.658, 6.629], [3.845, 0.001, 6.628], [1.922, 3.328, 6.628], [1.923, 5.547, 7.412], [0.001, 8.877, 7.414], [3.845, 2.219, 7.414], [5.767, 5.548, 7.414], [3.845, 8.876, 7.414], [7.689, 2.219, 7.411], [-1.921, 5.548, 7.413], [-3.842, 8.877, 7.411], [0.001, 2.219, 7.414], [5.767, 5.519, 9.768], [3.845, 8.847, 9.768], [7.689, 2.19, 9.763], [-1.921, 5.519, 9.766], [-3.842, 8.847, 9.764], [0.001, 2.189, 9.768], [1.923, 5.517, 9.764], [0.002, 8.847, 9.768], [3.845, 2.19, 9.768], [3.845, 4.402, 10.541], [1.924, 7.728, 10.541], [5.769, 1.073, 10.54], [7.689, 4.4, 10.54], [5.769, 7.731, 10.541], [9.61, 1.073, 10.541], [0.001, 4.402, 10.541], [-1.921, 7.731, 10.541], [1.924, 1.071, 10.541], [1.922, 7.768, 2.0], [5.765, 1.11, 2.0], [3.844, 4.439, 2.0], [5.765, 7.768, 2.0], [9.609, 1.11, 2.0], [7.687, 4.439, 2.0], [-1.922, 7.768, 2.0], [1.922, 1.11, 2.0], [0.0, 4.439, 2.0], [3.845, 4.291, 12.208], [3.849, 5.133, 12.683], [1.925, 7.609, 12.207], [1.934, 8.448, 12.686], [5.773, 0.962, 12.207], [5.791, 1.804, 12.681], [7.687, 4.281, 12.207], [7.69, 5.12, 12.686], [5.772, 7.62, 12.208], [5.789, 8.462, 12.682], [9.606, 0.962, 12.208], [9.606, 1.804, 12.683], [0.0, 4.29, 12.208], [0.004, 5.132, 12.683], [-1.924, 7.618, 12.208], [-1.929, 8.46, 12.683], [1.925, 0.951, 12.208], [1.935, 1.79, 12.688]], "held_atoms": [0, 1, 2, 3, 4, 5, 6, 7, 8, 9, 10, 11, 12, 13, 14, 15, 16, 17, 54, 55, 56, 57, 58, 59, 60, 61, 62], "kicked_atoms": [45, 63, 64], "direction_of_the_kick": [0, 0, 1], "moves_of_over_0.2_Å_by_the_end_of_the_trial_at_7.871_eV": {"Si 36": [-0.32, -0.12, 0.28], "Si 42": [0.3, -0.16, 0.27], "Si 44": [-0.05, 0.34, 0.32], "Si 45": [-0.07, 0.07, 3.57], "O 63": [0.12, 0.21, 3.58], "H 64": [-0.63, -0.21, 3.56], "O 65": [-0.06, 0.26, 0.1], "H 66": [-0.38, 0.29, -0.08], "O 67": [0.26, -0.14, 0.06], "H 68": [0.49, -0.21, 0.11], "H 70": [0.36, -0.12, 0.09], "O 71": [0.03, 0.25, 0.1], "H 72": [0.38, 0.26, -0.07], "H 76": [-0.26, -0.12, 0.11], "O 79": [-0.27, -0.11, 0.07], "H 80": [-0.95, -0.37, -0.03]}}, "run_times": ["r²SCAN relaxation in VASP (81 atoms): 552 s on 32 vCPUs (AMD EPYC).", "single point in VASP (r²SCAN), 7 runs (78 to 81 atoms): 66 to 468 s each on 32 vCPUs (AMD EPYC, Intel Xeon).", "single points of a free atom or molecule in VASP, in several spin states (r²SCAN), 4 runs (3 atoms): 38 to 76 s each on 16 vCPUs (AMD EPYC, Intel Xeon).", "a leg of a r²SCAN trajectory in VASP, 8 runs (81 atoms): 856 to 4,668 s each on 32 vCPUs (AMD EPYC, Intel Xeon).", "single points in VASP (r²SCAN, r²SCAN+rVV10, PBEsol, RPBE), 2 runs (78 to 81 atoms): 139 to 159 s each on 32 vCPUs (AMD EPYC).", "single points of a free atom or molecule in VASP, in several spin states (r²SCAN, r²SCAN+rVV10, PBEsol, RPBE) (3 atoms): 73 s on 16 vCPUs (Intel Xeon).", "r²SCAN single point in VASP, with Bader's charges by critic2 (81 atoms): 179 s on 32 vCPUs (Intel Xeon).", "single points in VASP (r²SCAN, HSE06), 2 runs (78 to 81 atoms): 800 to 1,025 s each on 32 vCPUs (AMD EPYC).", "single points of a free atom or molecule in VASP, in several spin states (r²SCAN, HSE06) (3 atoms): 37 s on 16 vCPUs (AMD EPYC)."]}